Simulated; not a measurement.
{"formula": "CoAl5", "space_group": "Pmma", "property": "electric field gradients and quadrupole couplings", "method": {"name": "r²SCAN", "program": "dft", "known_error": "In our tests on 74 crystals, 83 quadrupole couplings of various elements lay typically 10% from the measured ones, and within 25% four times in five, though small ones can be far off."}, "notes": ["The gradients are for atoms at rest. Vzz is the tensor's principal value of largest size. A coupling is the size of eQVzz/h, for the isotope's tabulated quadrupole moment Q (Stone, IAEA, INDC(NDS)-0833, 2021). A site's number counts its element's sites in the structure's order.", "The remaining notes are on the crystal's structure and ground state.", "r²SCAN puts the magnetic metals Cr, Fe and Co too low in energy beside many of their compounds, so one that has been made can seem unstable, most of all where that element is among its competing phases."], "caution": "Some of these results are doubtful; see the notes after them.", "values": {"sites": {"Co": {"Vzz_1e21_V_per_m2": 1.73, "asymmetry": 0.31, "isotope": "59Co", "quadrupole_coupling_size_MHz": 17.5, "highest_NQR_line_MHz": 3.72}, "Al1": {"Vzz_1e21_V_per_m2": -4.87, "asymmetry": 0.56, "Vzz_axis": "towards a neighbouring Co", "isotope": "27Al", "quadrupole_coupling_size_MHz": 17.3, "highest_NQR_line_MHz": 4.91}, "Al2": {"Vzz_1e21_V_per_m2": -3.51, "asymmetry": 0.48, "Vzz_axis": "along c (towards a neighbouring Co)", "isotope": "27Al", "quadrupole_coupling_size_MHz": 12.4, "highest_NQR_line_MHz": 3.59}, "Al3": {"Vzz_1e21_V_per_m2": -0.56, "asymmetry": 0.49, "Vzz_axis": "along b", "isotope": "27Al", "quadrupole_coupling_size_MHz": 1.99, "highest_NQR_line_MHz": 0.573}, "Al4": {"Vzz_1e21_V_per_m2": 1.65, "asymmetry": 0.26, "Vzz_axis": "at 75° to its shortest bond (to Co)", "isotope": "27Al", "quadrupole_coupling_size_MHz": 5.85, "highest_NQR_line_MHz": 1.73}}}, "structure": {"cell": {"a": 7.74, "b": 3.785, "c": 6.291}, "sites": [["Co", "2e", 0.25, 0, 0.2097], ["Al", "2a", 0, 0, 0], ["Al", "2e", 0.25, 0, 0.5856], ["Al", "2f", 0.25, 0.5, 0.9318], ["Al", "4j", 0.066, 0.5, 0.3083]], "relaxed_in": "r²SCAN", "starting_structure": "a calculated one from the Alexandria database"}, "ground_state": {"method": "r²SCAN", "program": "dft", "energy_above_hull_meV_per_atom": 79, "magnetic_order": "none"}, "notes_on_the_results": {"notes": ["At Al3, a coarser mesh of k-points changes the gradient by 7%.", "By Löwdin's projections, Al1's p orbital along the axis of Vzz holds 0.86 electrons, and the two across it 0.66 each on average; Al2's p orbital along the axis of Vzz holds 0.71 electrons, and the two across it 0.53 each on average; Al4's p orbital along the axis of Vzz holds 0.68 electrons, and the two across it 0.76 each on average. These counts move charge from anions to cations, so they compare only between sites with like neighbours, and to about 0.03 electron. In our tests such counts followed large changes of a gradient, but not always those of about 10%.", "At Co, a coarser mesh of k-points may change the gradient by up to a quarter, or by 0.04 × 10²¹ V/m² where it is small.", "The remaining notes are on the crystal's structure and ground state.", "Another structure of this formula, one from Alexandria in space group I4/mcm, lies 49 meV per atom below the crystal."]}, "run_times": {"this_property": ["r²SCAN single point with electric field gradients (12 atoms, 1,008 k-points): 9 s on 16 vCPUs (AMD EPYC).", "r²SCAN single point with electric field gradients (12 atoms, 480 k-points): 15 s on 4 vCPUs (AMD EPYC).", "r²SCAN single point (12 atoms, 480 k-points): 21 s on 4 vCPUs (AMD EPYC).", "Together these used 4.8 vCPU-minutes."]}}